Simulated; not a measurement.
{"formula": "VW4Se10", "space_group": "R3m", "property": "band gap", "method": {"name": "HSE06, without phonons or spin–orbit coupling", "program": "dft", "known_error": "In our tests on 44 magnetic insulators of 3d metals, HSE06 missed the measured gap, mostly an edge of absorption, by 0.7 eV on average, and was usually too wide."}, "notes": ["The least direct gap is taken within one spin.", "HSE06's band edges were sought on its k-mesh, at points where the ground state's bands lie at or near their edges, and where its own levels pointed to a narrower gap. So a place that symmetry doesn't fix is usually taken from those bands, and is only rough.", "HSE06 can open a false gap in a magnetic chalcogenide, pnictide or intermetallic compound of V, Cr, Fe, Co or Ni that is really a metal, or make a real gap far too wide: in one of our tests three times the measured one.", "HSE06 with spin–orbit coupling isn't set up here for magnets.", "Spin–orbit coupling, which is left out, may change this gap.", "Coordinates of k are in the reciprocal axes of the conventional cell.", "The remaining notes are on the crystal's structure and ground state.", "r²SCAN+rVV10 can give a metal moments that are too large, or that the real one lacks, and can choose the wrong order."], "caution": "The crystal's structure or ground state is in some doubt; see the notes after the results.", "structure": {"cell": {"a": 3.308, "c": 98.1}, "sites": [["V", "3a", 0, 0, 0], ["W", "3a", 0, 0, 0.2], ["W", "3a", 0, 0, 0.3994], ["W", "3a", 0, 0, 0.6002], ["W", "3a", 0, 0, 0.7997], ["Se", "3a", 0, 0, 0.1161], ["Se", "3a", 0, 0, 0.1499], ["Se", "3a", 0, 0, 0.3171], ["Se", "3a", 0, 0, 0.3495], ["Se", "3a", 0, 0, 0.5163], ["Se", "3a", 0, 0, 0.5502], ["Se", "3a", 0, 0, 0.7157], ["Se", "3a", 0, 0, 0.7496], ["Se", "3a", 0, 0, 0.9166], ["Se", "3a", 0, 0, 0.9505]], "relaxed_in": "r²SCAN+rVV10", "starting_structure": "a calculated one, made by putting other elements into a structure from the Materials Project or the Crystallography Open Database and relaxing it with the learned potential PET-OMat"}, "values": {"band_gap_eV": 0.08, "gap_type": "indirect", "valence_top_at": "Γ", "conduction_bottom_at": "near k = (0.33, 0.33, 1)", "least_direct_gap_eV": 0.38, "least_direct_gap_at": "near k = (0.33, 0.33, 1)", "band_gap_with_spin_orbit_eV": null}, "ground_state": {"method": "r²SCAN+rVV10", "program": "dft", "energy_above_hull_meV_per_atom": 3, "band_gap_eV": 0.0, "band_gap_with_spin_orbit_eV": 0.0, "magnetic_order": "ferromagnetic", "kind_of_order_is_decided_in_this_method": false}, "notes_on_the_results": {"notes": ["Both edges belong to the majority spin.", "The remaining notes are on the crystal's structure and ground state.", "The crystal's relaxation moved far from the starting structure.", "The magnetic order is undecided, since the lowest states are too close to rank with confidence.", "The V ions lie on a symmetry axis and, by a rough count from the net moment, may have their d level partly filled, and no run started from a Jahn–Teller distortion that alternates from ion to ion. So r²SCAN+rVV10 could have missed a gap that needs such a distortion, or an order of the orbitals or charges.", "The ground state's bands, in r²SCAN+rVV10, touch or overlap only slightly, and that functional can close a real gap."]}, "run_times": {"this_property": ["HSE06 single point with band energies, 2 runs (15 atoms, 64 k-points, spin-polarised): 3.4 min (bands at 6 k-points) and 5.5 min (bands at 14 k-points) on 16 vCPUs (AMD EPYC).", "HSE06 single point with band energies (15 atoms, 64 k-points, bands at 6 k-points, spin-polarised): 2.5 min on 32 vCPUs (AMD EPYC).", "PBEsol+U single point (15 atoms, 25 k-points, spin-polarised): 89 s on 4 vCPUs (AMD EPYC).", "PBEsol+U search for the lowest filling of the orbitals (15 atoms, 25 k-points, spin-polarised, light settings): 9.0 min on 4 vCPUs (AMD EPYC).", "PBEsol+U single point (15 atoms, 25 k-points, spin-polarised): 22 s on 4 vCPUs (AMD EPYC).", "Together these used 4.5 vCPU-hours."]}}